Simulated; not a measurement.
{"formula": "LaAg2Si2", "space_group": "I4/mmm", "property": "orbital make-up of the electronic states", "method": {"name": "r²SCAN, with Löwdin's projections of the states", "program": "our DFT code", "known_error": "In our tests on 61 crystals, our DFT code and VASP agreed within 0.05 eV on a centre and 1 point on a share nine times in ten, but another choice of orbitals often changes a share by 10 to 60% of itself, and typically moves a centre by 0.1 eV, or by 0.3 for an early metal's d and 0.7 for a metal's p."}, "notes": ["Our DFT code projects the states on free atoms' orbitals, made orthogonal by Löwdin's method, and our own script averages over energy, so counts and shares are approximate.", "A shell's centre is the mean energy of the middle 80% of its filled states, over all its element's atoms, and its marks are the means around their 10% and 90% points. Its count includes its share of the bonds, so a formally empty shell has one too.", "Energies are from the Fermi level, and states are counted down to −12 eV, or −17 for La 5d and Si 3p. A shell may have gaps between its marks, so its centre is a mean and needn't be a level. Weight in a distant band can pull a mark far out, and the centre too.", "Densities of states are of both spins, and are converged to about 5%, except beside narrow peaks and in dips. Those at the Fermi level are averaged over about 0.1 eV, so beside a steep edge they take in its tail.", "The rest of the states lies in shells that aren't named, such as most elements' outer s, or in no orbital, as between the atoms. Most metals' empty p shells aren't projected on, so their neighbours' counts and shares take in part of that weight.", "The d shell of La is wide enough to take in part of the neighbours' states, so its weight in the filled states and at the Fermi level can be too high.", "The f shell of La is empty in the free atom, so its count is mixed in from other states, and its weight in the filled states and at the Fermi level depends much on the projection."], "structure": {"cell": {"a": 4.312, "c": 10.633}, "sites": [["La", "2a", 0, 0, 0], ["Ag", "4d", 0, 0.5, 0.25], ["Si", "4e", 0, 0, 0.3899]], "relaxed_in": "r²SCAN", "starting_structure": "a measured one from the Crystallography Open Database"}, "values": {"filled_shells": {"La 5d": {"electrons_per_atom": 2.2, "centre_eV": -2.67, "lower_mark_eV": -7.7, "upper_mark_eV": -0.5}, "La 4f": {"electrons_per_atom": 0.2, "centre_eV": -1.89, "lower_mark_eV": -6.0, "upper_mark_eV": -0.2}, "Ag 4d": {"electrons_per_atom": 9.7, "centre_eV": -5.49, "lower_mark_eV": -6.5, "upper_mark_eV": -4.1}, "Si 3p": {"electrons_per_atom": 3.1, "centre_eV": -3.15, "lower_mark_eV": -6.7, "upper_mark_eV": -0.9}}, "states_at_the_fermi_level_per_eV_per_atom": 0.25, "mean_states_per_eV_per_atom_in_ranges_from_the_fermi_level": {"−1.5 to 0 eV": 0.37, "−0.3 to 0 eV": 0.29, "0 to 0.3 eV": 0.22, "0 to 1.5 eV": 0.32}, "shares_at_the_fermi_level_percent": {"Si 3p": 41, "La 5d": 32, "Ag 4d": 9, "La 4f": 6, "the rest": 12}, "states_at_the_fermi_level_per_eV_per_atom_of_its_element": {"La 5d": 0.39, "La 4f": 0.076, "Ag 4d": 0.053, "Si 3p": 0.26}}, "ground_state": {"method": "r²SCAN", "program": "our DFT code", "energy_above_hull_meV_per_atom": 0, "magnetic_order": "none"}, "notes_on_the_results": {"notes": ["Within 1.5 eV of the Fermi level the density of states, per eV and atom and averaged over about 0.1 eV, is highest (0.72) at the lower end of that range. Within 1.5 eV of the Fermi level it is lowest (0.19) at +0.50 eV."]}, "run_times": {"this_property": ["Our DFT code, r²SCAN single point with density of states (5 atoms, 9×9×9 k-mesh, 17×17×17 k-mesh for the density of states): 17 s on 4 vCPUs (AMD EPYC)."]}}